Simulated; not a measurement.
{"formula": "HfSnO3", "space_group": "R-3", "property": "spin–orbit splittings at the band edges", "method": {"name": "r²SCAN with spin–orbit coupling", "program": "dft", "known_error": "In our tests on 11 semiconductors with no atom heavier than tellurium, r²SCAN's split-off energies were typically 5% under the measured ones (in Carrier and Wei, arXiv:cond-mat/0403409), while its gaps are usually too narrow, and its spin splittings have had only one test against measurement (Sakano et al., arXiv:1205.3005)."}, "notes": ["The bands, and so the gap, were made self-consistent with spin–orbit coupling, with no atom moved.", "The crystal has an inversion, which with time reversal keeps every level twofold, so no band's spins are split.", "Coordinates of k are in the reciprocal axes of the conventional cell.", "The remaining notes are on the crystal's structure and ground state.", "The gap in r²SCAN+rVV10 is typically 20 to 30% too narrow, by our tests."], "caution": "The crystal's structure or ground state is in some doubt; see the notes after the results.", "values": {"r²SCAN_gap_without_the_coupling_eV": 2.53, "r²SCAN_gap_with_the_coupling_eV": 2.51, "valence_top_at": "Γ", "conduction_bottom_at": "near k = (0.32, 0.26, 0.1)", "valence_spin_splitting_meV": 0, "valence_spin_splitting_coefficient_α_eV_Å": 0, "conduction_spin_splitting_meV": 0, "conduction_spin_splitting_coefficient_α_eV_Å": 0}, "structure": {"cell": {"a": 5.376, "c": 20.384}, "sites": [["Hf", "6c", 0, 0, 0.1674], ["Sn", "6c", 0, 0, 0.3921], ["O", "18f", 0.0014, 0.3442, 0.5539]], "relaxed_in": "r²SCAN+rVV10", "starting_structure": "a calculated one from the Materials Project"}, "ground_state": {"method": "r²SCAN+rVV10", "program": "dft", "energy_above_hull_meV_per_atom": 149, "magnetic_order": "none"}, "notes_on_the_results": {"notes": ["Without the coupling, neither edge is a threefold level that lies clear of the other bands, so no split-off energy is given.", "The remaining notes are on the crystal's structure and ground state.", "Learned potentials relaxed some other structures of this formula and put them higher, and DFT didn't calculate them, so one may still be lower."]}, "run_times": {"this_property": ["r²SCAN single point, 2 runs (10 atoms): 8 s (81 k-points) and 13 s (245 k-points) on 4 vCPUs (AMD EPYC).", "r²SCAN single point with band energies, 3 runs (10 atoms, 81 k-points): from 5 s (bands at 30 k-points) to 11 s (bands at 32 k-points) on 4 vCPUs (AMD EPYC), summing to 26 s.", "r²SCAN+SOC single point with band energies (10 atoms, 81 k-points, with a search for the band edges over many further k-points): 10 s on 16 vCPUs (AMD EPYC).", "Together these used 5.8 vCPU-minutes."]}}